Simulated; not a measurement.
{"formula": "Hf3Zr4Ti", "space_group": "Pmm2", "property": "plasma frequency and Fermi velocity", "method": {"name": "r²SCAN", "program": "The DFT code and BoltzTraP2 26.3.1", "known_error": "In our tests on 28 metals, its plasma frequencies missed the measured ones by 13% in the median and were mostly too high, most of all in the magnets Fe and FeSn, at 1.7 and 2.6 times the measured."}, "notes": ["BoltzTraP2 interpolated the bands from 1340 irreducible k-points. The sums over the Fermi surface are at 300 K, without spin–orbit coupling. The plasma frequency is Drude's, unscreened. All electrons are taken to have one mean free path λ, which isn't calculated. Correlations that make electrons heavier are left out.", "These are the figures of the magnetic order that is given, and can change much with that order."], "caution": "The crystal's structure or ground state is in some doubt; see the notes after the results.", "values": {"plasma_frequency_eV": 3.11, "rms_fermi_velocity_1e5_m_per_s": 2.77, "resistivity_times_mean_free_path_1e-16_ohm_m2": 15.3, "lowest_plasma_frequency_eV": 2.91, "highest_plasma_frequency_eV": 3.44, "resistivity_times_mean_free_path_along_best_axis_1e-16_ohm_m2": 13.3, "resistivity_times_mean_free_path_along_worst_axis_1e-16_ohm_m2": 16.7, "spin_polarisation_of_current_percent": -7}, "structure": {"cell": {"a": 3.135, "b": 4.911, "c": 11.576}, "sites": [["Hf", "1a", 0, 0, 0], ["Hf", "1b", 0, 0.5, 0.1346], ["Hf", "1c", 0.5, 0, 0.5065], ["Zr", "1a", 0, 0, 0.7415], ["Zr", "1b", 0, 0.5, 0.3955], ["Zr", "1c", 0.5, 0, 0.2473], ["Zr", "1d", 0.5, 0.5, 0.8851], ["Ti", "1d", 0.5, 0.5, 0.6332]], "relaxed_in": "r²SCAN", "starting_structure": "a calculated one from the Alexandria database"}, "ground_state": {"method": "r²SCAN", "program": "dft", "energy_above_hull_meV_per_atom": 92, "magnetic_order": "ferromagnetic", "kind_of_order_is_decided_in_this_method": false}, "notes_on_the_results": {"notes": ["The plasma frequency is 3.44 eV along a, 2.95 along b and 2.91 along c, with a root mean square of 3.11.", "The resistivity times λ is 13.3 × 10⁻¹⁶ Ω m² along a, 16.4 along b and 16.7 along c, with a harmonic mean of 15.3.", "The mean plasma frequency is 2.12 eV for the majority spin and 2.28 eV for the minority spin, which add in squares. In these sums the two spins have 0.52 and 0.55 states per eV and atom, with root-mean-square velocities of 2.70 and 2.83 × 10⁵ m/s. With one relaxation time, the current's spin polarisation is 7%, in favour of the minority spin.", "The remaining notes are on the crystal's structure and ground state.", "The magnetic order is undecided, since the lowest states are too close to rank with confidence. DFT often gives a metal weak moments that the real one lacks, so this one's may not be real."]}, "run_times": {"this_property": ["r²SCAN single point with band energies, 8 runs (8 atoms, 560 k-points, spin-polarised): from 41 s (bands at 84 k-points) to 2.1 min (bands at 200 k-points) on 16 vCPUs, summing to 9.1 min.", "BoltzTraP2, band interpolation and Boltzmann transport, 4 runs (8 atoms): from 6 s (22 bands, 84 irreducible k-points) to 17 s (25 bands, 1,340 irreducible k-points) on 4 vCPUs (Intel Xeon), summing to 38 s.", "Together these used 2.5 vCPU-hours."]}}